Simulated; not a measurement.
{"formula": "EuFe2Cl8", "space_group": "P2/c", "property": "magnetic ordering temperature, exchange couplings and magnons", "method": {"name": "r²SCAN+U (U = 5.4 eV on Eu and 2.5 eV on Fe) linear response, with a classical Monte Carlo", "program": "The DFT code and UppASD 6.0.2", "known_error": "In our tests its ordering temperature was within a fifth of the measured one for two antiferromagnetic insulators of Eu, but up to nearly twice it for two ferromagnetic ones and for MnF₂, and 14 to 41% too low for 9 of 12 insulators of 3d elements."}, "notes": ["These values belong to the calculated collinear order, which may well not be the real one, and another order would have others.", "In our tests on weakly coupled magnets, this response put near neighbours' couplings up to 4 meV too far in favour of the calculated order, which can be more than europium's whole coupling in a salt.", "The spins are turned slightly, with all the electrons free to relax, and the energy is mapped on E = −Σ J e·e over pairs of unit vectors, so a positive J favours parallel spins.", "The response is on a k-mesh of 18 points, with 452 empty bands and a smearing of 0.05 eV.", "The model leaves out anisotropy, which can hold a collinear order against a small gain.", "The Curie–Weiss temperature is much rougher than an ordering temperature, and can have the wrong sign where couplings compete.", "A coupling's neighbours are the number of such pairs that an atom of its first site has, on average.", "With a U the couplings and magnons may still be too strong. Classical spins order too low, which can hide that in the temperature.", "An element's sites are numbered as they come in the structure.", "The remaining notes are on the crystal's structure and ground state.", "r²SCAN can make the volume of a compound of divalent Eu 5% too small.", "Going by its formulas, the lowest mixture of competing phases holds more trivalent Eu than the crystal does. r²SCAN binds that ion too weakly, and so puts the crystal too low against that mixture, by up to about 30 meV per atom.", "r²SCAN puts europium's filled 4f states too high, so the real gap may be much wider than r²SCAN's.", "r²SCAN+U+rVV10 can choose the wrong magnetic order, or give one to a crystal that really has none."], "caution": "Some of these results are doubtful; see the notes after them.", "structure": {"cell": {"a": 6.57, "b": 6.928, "c": 12.932, "beta": 92.63}, "sites": [["Eu", "2e", 0, 0.1702, 0.25], ["Fe", "4g", 0.1722, 0.2522, 0.9113], ["Cl", "4g", 0.1446, 0.1577, 0.6285], ["Cl", "4g", 0.2674, 0.4911, 0.3235], ["Cl", "4g", 0.2134, 0.3328, 0.0775], ["Cl", "4g", 0.3458, -0.0125, 0.871]], "relaxed_in": "r²SCAN+U+rVV10 (U = 2.5 eV on Fe)", "starting_structure": "a guess, made by putting other elements into another crystal's structure, and relaxing or resizing it with learned potentials"}, "values": {"neel_temperature_K": null, "mean_field_temperature_K": null, "curie_weiss_temperature_K": -87, "model_keeps_the_order": false, "magnon_bandwidth_meV": null, "mean_spins_with_what_they_induce_μB": {"Eu": 6.91, "Fe": 4.95}, "chief_couplings": [{"pair": "Eu–Fe", "distance_Å": 3.74, "neighbours": 2, "spins": "opposed", "J_meV": -8.1}, {"pair": "Eu–Fe", "distance_Å": 4.61, "neighbours": 2, "spins": "opposed", "J_meV": -2.2}, {"pair": "Eu–Fe", "distance_Å": 4.63, "neighbours": 2, "spins": "opposed", "J_meV": -2.2}, {"pair": "Fe–Fe", "distance_Å": 6.13, "neighbours": 1, "spins": "opposed", "J_meV": -1.4}, {"pair": "Fe–Fe", "distance_Å": 6.93, "neighbours": 2, "spins": "parallel", "J_meV": -1.4}, {"pair": "Fe–Fe", "distance_Å": 7.32, "neighbours": 2, "spins": "parallel", "J_meV": -1.9}]}, "ground_state": {"method": "r²SCAN+U+rVV10", "program": "dft", "energy_above_hull_meV_per_atom": 64, "magnetic_order": "antiferromagnetic"}, "notes_on_the_results": {"notes": ["In this calculation it is an insulator. The moments on Cl1 (0.15 μB), Cl2 (0.15 μB), Cl3 (0.14 μB) and Cl4 (0.15 μB) count as induced, and not as spins.", "All of one atom's couplings add up to: Eu +24.8, Fe +8.15 meV. In such a sum each counts as positive where it favours this order. The model fades them out between 7 and 14 Å, and each sum is of the faded ones, though the chief couplings are given whole. In the model, parallel spins lie 18 meV per spin above this order, with the structure held.", "Cooled in UppASD, the model ends in a spiral or canted state, 1.2 meV per spin below this order. That gain is 15.3% of the cooled state's energy. In that state the Eu–Fe pairs at 4.63 Å that are opposed in this order have a mean cosine of +0.90, and the Fe–Fe pairs at 7.32 Å that are parallel in this order have a mean cosine of −0.97.", "In a classical Monte Carlo (UppASD) the cooled state orders at 28 K, against 63 K in mean field. Since that state isn't the collinear order that was calculated, neither of its temperatures is given as a value. Couplings from small turns may not hold so far from the calculated order, so they suggest only that turning some spins would lower it. In one direction its order has next to no stiffness, since its layers or chains are hardly coupled or since couplings cancel, and a lone layer or chain of such spins never quite orders. So the Monte Carlo's figure is only an estimate: the temperature at which the order spreads across the finite sample that was simulated, or across one of its layers. Whether and where the real crystal orders would depend on its anisotropy and on quantum fluctuations, which are left out.", "With the same couplings, quantum spins that all had one S would have mean-field and Curie–Weiss temperatures (S + 1)/S times as large as these classical ones. But the model's moments differ in size, and if the real spins do too, no such factor holds.", "The remaining notes are on the crystal's structure and ground state.", "The crystal's relaxation moved far from the starting structure."]}, "run_times": {"this_property": ["r²SCAN+U single point (44 atoms, 18 k-points, spin-polarised, light settings): 21 s on 16 vCPUs (Intel Xeon).", "r²SCAN+U single point with exchange couplings (44 atoms, 18 k-points, spin-polarised): 24 min on 32 vCPUs (Intel Xeon).", "UppASD, classical Heisenberg Monte Carlo temperature scan with the model's ground state (12 spins and 668 couplings per cell, supercells of some thousands of spins): 33 s on 16 vCPUs (AMD EPYC).", "Together these used 13 vCPU-hours."]}}